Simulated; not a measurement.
{"formula": "FeSc2TiO6", "space_group": "P1", "property": "magnetic ground state among collinear orders", "method": {"name": "r²SCAN+U (U = 2.5 eV on Fe and 1.4 eV on Ti)", "program": "dft", "known_error": "On oxides and halides with a U in our tests, it told rightly whether a magnet has a net moment or is an antiferromagnet in 158 of 184, missed measured ordered moments by 0.3 μB on average, and gave an order to 10 of 11 that really have none. Its competing phases and elements may have used any of our builds. Put on one zero, their energies agreed within 0.13 meV per atom in nine of ten, but about one magnetic run in fifty ended in another state."}, "notes": ["The moments are spins alone, and a site's is that within a sphere whose radius is about 0.4 of its atom's shortest bond.", "A label such as O2 counts that element's sites, in the structure's order.", "In our tests on oxides, the gap in r²SCAN with a U missed measured ones by 0.5 eV on average, and was about as often too wide as too narrow."], "caution": "Some of these results are doubtful; see the notes after them.", "values": {"magnetic_order": "antiferromagnetic", "kind_of_order_is_decided_in_this_method": true, "net_moment_μB_per_formula_unit": 0.0, "site_moments_μB": {"Fe": [3.38, -3.38], "O2": [0.03, -0.03], "O4": [0.04, -0.04]}, "list_of_orders": [{"order": "the ground state's order (spins opposed in half of the Fe–Fe pairs at 5.23 Å, all at 5.26 Å, half at 5.55 Å and none at 5.62 Å)", "energy_meV_per_magnetic_atom": -0.6}, {"order": "spins opposed in none of the Fe–Fe pairs at 5.23 Å, none at 5.26 Å, all at 5.55 Å and all at 5.62 Å", "energy_meV_per_magnetic_atom": -0.4}, {"order": "spins opposed in all of the Fe–Fe pairs at 5.23 Å, none at 5.26 Å, all at 5.55 Å and none at 5.62 Å", "energy_meV_per_magnetic_atom": -0.4}, {"order": "spins opposed in all of the Fe–Fe pairs at 5.23 Å, none at 5.26 Å, none at 5.55 Å and all at 5.62 Å", "energy_meV_per_magnetic_atom": -0.1}, {"order": "parallel spins", "energy_meV_per_magnetic_atom": 0}]}, "structure": {"cell": {"a": 5.223, "b": 5.236, "c": 5.545, "alpha": 117.22, "beta": 90.99, "gamma": 119.59}, "sites": [["Fe", "1a", 0, 0, 0], ["Sc", "1a", 0.2163, 0.4323, 0.6403], ["Sc", "1a", 0.7182, 0.436, 0.14], ["Ti", "1a", 0.5098, 0.0167, 0.5169], ["O", "1a", 0.1431, 0.5616, 0.3366], ["O", "1a", 0.3226, 0.2151, 0.8153], ["O", "1a", 0.4086, 0.196, 0.3259], ["O", "1a", 0.6124, 0.9241, 0.8226], ["O", "1a", 0.7854, 0.9231, 0.3365], ["O", "1a", 0.8976, 0.4973, 0.8127]], "relaxed_in": "r²SCAN+U (U = 2.5 eV on Fe and 1.4 eV on Ti)", "starting_structure": "a calculated one from the Alexandria database"}, "ground_state": {"method": "r²SCAN+U", "program": "dft", "energy_above_hull_meV_per_atom": 24}, "notes_on_the_results": {"notes": ["By their coarse meshes of k-points, the list's energies can be several meV off.", "The lowest orders that were compared lie within 1 meV per magnetic atom of each other, so in this method the crystal would order only below about 10 K, if at all, unless other pairs of spins couple more strongly.", "Spins are opposed in half of the Fe–Fe pairs at 5.23 Å and in all at 5.26 Å. The spins form alternating (0 1 −1) layers, 4.3 Å apart.", "This is the lowest state found from nine collinear starts. The list's distances and energies, per Fe, are from rougher runs with fewer k-points, on the structure relaxed from parallel spins. With the full k-points, and relaxed only where that promised a gain, this state lies 0.6 meV per Fe below parallel spins. Relaxing this order promised next to no gain, so its structure is the one to which the parallel start relaxed. The list leaves out further states, from 0.0 up.", "The electrons with a U may settle in several states, and this is the lowest that a search found in this cell."]}}